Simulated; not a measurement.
{"title": "On β-ZrF₄(-111), B(CH₃)₃ hands one CH₃ to one Zr atom, and leaves with one of the surface's halogen atoms", "sort": "barrier of a ligand exchange", "process": "A model of a step in thermal atomic layer etching. Materials and reagents are varied systematically, so this pair needn't be a known or workable etch.", "equation": "F* + B(CH₃)₃ → CH₃* + BF(CH₃)₂", "notation": "A star marks what is bound to the surface. Each gas is the one written molecule, though some would condense or form dimers, as those of Al and Ga do strongly.", "surface": "β-ZrF₄(-111). The reacting atom is one of the top Zr atoms, chosen for its low coordination. It starts with 6 F as neighbours, of which 1 F is terminal. Only paths that hand the ligand to that atom were searched.", "series": [{"series": "On fluorides and fluorinated surfaces, B(CH₃)₃ hands one CH₃ to a metal atom, and leaves with one of the surface's halogen atoms", "what_changes": "the surface", "here": "β-ZrF₄(-111)"}, {"series": "On surfaces of ZrF₄, B(CH₃)₃ hands one CH₃ to a metal atom, and leaves with one of the surface's halogen atoms", "what_changes": "the face or the site", "here": "β-ZrF₄(-111)"}, {"series": "On β-ZrF₄(-111), a reagent hands one CH₃ to one Zr atom, and leaves with one of the surface's halogen atoms", "what_changes": "the reagent", "here": "B(CH₃)₃"}, {"series": "On β-ZrF₄(-111), M(CH₃)₃ hands one CH₃ to one Zr atom, and leaves with one of the surface's halogen atoms", "what_changes": "the central atom M", "here": "B"}, {"series": "On β-ZrF₄(-111), BL₃ hands one L to one Zr atom, and leaves with one of the surface's halogen atoms", "what_changes": "the ligand L", "here": "CH₃"}], "method": {"slab": "The slab was cut from the crystal, at r²SCAN+rVV10's lattice, as a stoichiometric and nonpolar one whose ending the learned potential PET-MAD chose. Both its sides were relaxed in r²SCAN+rVV10 before its lowest atoms were held. For this record DFT relaxed all but the 40 held atoms of the slab's 135 (Zr₂₇F₁₀₈), in a periodic cell of 12.59 by 15.35 Å at 112° (1.80 nm²) that is 27.5 Å high.", "dft": "Plane-wave PAW DFT, with a cutoff of 570 eV (around which the plane waves fade out), the Γ point alone, Gaussian smearing of 0.02 eV and a dipole correction. Each gas is one molecule in a box, at the same cutoff. Structures were converged on r²SCAN+rVV10's own forces, to 0.03 eV/Å unless a doubt says otherwise, by our optimiser, in which a learned potential only chooses the next point. Each energy is then a single point with a search for lower electronic states, magnetic ones included. The values in HSE06-D3(BJ), rev-vdW-DF2, RPBE and ωB97M-V are such single points on r²SCAN+rVV10's structures, and not those methods' own minima or saddles. RPBE has no dispersion term, so can put a state that dispersion binds, as it does a large adsorbed molecule, far too high.", "search": "Paths were searched with the potential PET-MAD (PET-MAD-S 1.6, learned from r²SCAN without spin), with D3(BJ) added. From 45 choices of reacting atoms it relaxed 220 poses with the bonds half made, tried to climb from 39 of them to saddles, and drove the bonds from 20 other starts, and found 57 paths, repeats included. The choices were of these sorts: B goes to a terminal F of the same Zr atom; B goes to a terminal F that isn't bonded to that Zr atom; B goes to a bridging F of the same Zr atom. 3 of the lowest paths were then tried in the DFT run that gave the path that was first chosen. Each saddle has a negative curvature in DFT, and was followed down on both sides. A lower path, or another reaction altogether, may exist. Any barrier between the gas and the path's start wasn't searched for in DFT. Where a path's products lie above its saddle, it was ranked mostly by their energy in the potential. The potential also searched for deeper bound states, from about 30 starts in which the ligand had already passed. In r²SCAN+rVV10, none had a rise to the products over 0.1 eV above the path's largest. DFT relaxed the adsorbed complex from a given start, which was a minimum of the path that was first chosen.", "zero_point_terms": "They are harmonic, from the vibrations of 20 atoms at and around the reacting bonds, with all the others held.", "warnings": "The optimiser's points go through the program's interface for dynamics, which can warn of a trajectory's energy whenever the search jumps to an unrelated structure. A real change of electronic state at a given structure shows against its single point, and is then listed as a doubt."}, "known_errors": ["This sort missed our check against the temperatures at which chlorosilanes begin to exchange Cl for F on fluoride powders, which tests only an order. Over 14 cases, the path's highest point over the free reagent in r²SCAN+rVV10 put 16 of 22 like pairs (73%) in the measured order, where the mark was 75% and chance gives 50%. No other reagent or sort of surface was tested. Si(CH₃)₄, which doesn't react, lay above SiCl₄ on 5 of the 5 fluorides that have both values, where the mark was 5 of 6. No single step's measured barrier was found.", "A search with twice the effort and another seed led DFT to a highest saddle or a product over 0.1 eV lower in 8 of 28 repeated cases (by up to 1.19 eV), and to another sort of outcome in 3. On bare oxides alone, it found a lower one in 4 of 7. A finer k-mesh changed 14 cases' energies by 0.003 eV on average (0.4% of their mean size), and by at most 0.01.", "Molecules and crystals passed our check of the changes between like cases, against measured or tabulated enthalpies, which include the vibrations that these energies lack. r²SCAN+rVV10's mean errors, with their shares of the enthalpies' mean size, were 0.17 eV (5%) for 19 sublimations of halides, 0.10 eV (9%) for 13 gaseous dimers and adducts, 0.31 eV (33%) for 9 gas reactions that each exchange two to four F for Cl (half of it from InF₃ alone) and 0.33 eV (35%) for 4 reactions that form gaseous acetylacetonates. In the first two groups its values mostly lie above the enthalpies. On r²SCAN+rVV10's structures the four shares were 4, 8, 50 and 52% in HSE06-D3(BJ); 11, 10, 39 and 46% in rev-vdW-DF2; 43, 42, 41 and 53% in RPBE; 4, 5, 35 and 24% in ωB97M-V.", "Energies are electronic ones, extrapolated to no smearing, with no zero-point, thermal or entropy terms and no spin–orbit coupling. They hold for this slab and coverage, and the slab's size wasn't varied for this case."], "reacting_bonds": {"site_and_mechanism": "B goes to a terminal F of the same Zr atom", "bonds_to_form": ["C145–Zr17", "B136–F112"], "bonds_to_break": ["B136–C145"], "bonds_free_to_break_or_stay": ["F112–Zr17"]}, "outcome": "One saddle was found on the path. The step's largest rise is from the adsorbed complex to the products apart. ", "values": [{"quantity": "barrier", "definition": "The energy of the saddle less that of the adsorbed complex. The path itself starts 0.11 eV above the latter, and no barrier between those two was calculated.", "eV": {"r²SCAN+rVV10": 0.87, "HSE06-D3(BJ)": 0.98, "rev-vdW-DF2": 0.99, "RPBE": 1.3, "ωB97M-V": 0.91}, "agreement": "The slab's 4 methods with dispersion span 0.12 eV, or 14% of r²SCAN+rVV10's value.", "zero_point_term_to_add_eV": {"r²SCAN+rVV10": 0.02}}, {"quantity": "saddle's energy from the gas", "definition": "The energy of the saddle less that of the reactants apart. It's negative where the saddle lies below the gas's level.", "eV": {"r²SCAN+rVV10": 0.52, "HSE06-D3(BJ)": 0.63, "rev-vdW-DF2": 0.73, "RPBE": 1.57, "ωB97M-V": 0.55}, "agreement": "The slab's 4 methods with dispersion agree on the sign, and span 0.21 eV, or 40% of r²SCAN+rVV10's value. RPBE, without dispersion, has the same sign as r²SCAN+rVV10.", "zero_point_term_to_add_eV": {"r²SCAN+rVV10": 0.06}}, {"quantity": "reverse barrier", "definition": "The energy of the saddle less that of the path's end.", "eV": {"r²SCAN+rVV10": 0.29, "HSE06-D3(BJ)": 0.28, "rev-vdW-DF2": 0.26, "RPBE": 0.2, "ωB97M-V": 0.32}, "agreement": "The slab's 4 methods with dispersion span 0.06 eV, or 21% of r²SCAN+rVV10's value.", "zero_point_term_to_add_eV": {"r²SCAN+rVV10": 0.02}}, {"quantity": "largest rise", "definition": "Each method's own largest rise from one state to a later one, between the reactants and the products, among the states that it calculated. In r²SCAN+rVV10 it's from the adsorbed complex to the products apart.", "eV": {"r²SCAN+rVV10": 1.21, "HSE06-D3(BJ)": 1.19, "rev-vdW-DF2": 1.14, "RPBE": 1.57, "ωB97M-V": 1.2}, "agreement": "The slab's 4 methods with dispersion span 0.07 eV, or 6% of r²SCAN+rVV10's value.", "zero_point_term_to_add_eV": {"r²SCAN+rVV10": -0.07}}, {"quantity": "adsorption energy", "definition": "The energy of the adsorbed complex less that of the reactants apart. It's negative where the gas binds, before it reacts. Only places near the reacting sites were searched.", "eV": {"r²SCAN+rVV10": -0.35, "HSE06-D3(BJ)": -0.35, "rev-vdW-DF2": -0.26, "RPBE": 0.27, "ωB97M-V": -0.36}, "agreement": "The slab's 4 methods with dispersion agree on the sign, and span 0.10 eV, or 29% of r²SCAN+rVV10's value. RPBE, without dispersion, has the opposite sign to r²SCAN+rVV10.", "zero_point_term_to_add_eV": {"r²SCAN+rVV10": 0.04}}, {"quantity": "reaction energy", "definition": "The energy of the products apart less that of the reactants apart. It's negative where the step releases energy. The surface after was relaxed from this path's end, and may not be in its lowest form.", "eV": {"r²SCAN+rVV10": 0.86, "HSE06-D3(BJ)": 0.83, "rev-vdW-DF2": 0.89, "RPBE": 0.96, "ωB97M-V": 0.84}, "agreement": "The slab's 4 methods with dispersion agree on the sign, and span 0.06 eV, or 7% of r²SCAN+rVV10's value. RPBE, without dispersion, has the same sign as r²SCAN+rVV10.", "zero_point_term_to_add_eV": {"r²SCAN+rVV10": -0.04}}, {"quantity": "reaction energy before anything leaves", "definition": "The energy of the path's end less that of the reactants apart.", "eV": {"r²SCAN+rVV10": 0.23, "HSE06-D3(BJ)": 0.35, "rev-vdW-DF2": 0.47, "RPBE": 1.37, "ωB97M-V": 0.23}, "agreement": "The slab's 4 methods with dispersion agree on the sign, and span 0.24 eV, or 104% of r²SCAN+rVV10's value. RPBE, without dispersion, has the same sign as r²SCAN+rVV10.", "zero_point_term_to_add_eV": {"r²SCAN+rVV10": 0.03}}, {"quantity": "desorption energy of what leaves", "definition": "The energy of the products apart less that of the path's end. It includes the surface's relaxation afterwards, and no barrier to it was searched for.", "eV": {"r²SCAN+rVV10": 0.63, "HSE06-D3(BJ)": 0.49, "rev-vdW-DF2": 0.42, "RPBE": -0.41, "ωB97M-V": 0.61}, "agreement": "The slab's 4 methods with dispersion agree on the sign, and span 0.21 eV, or 33% of r²SCAN+rVV10's value. RPBE, without dispersion, has the opposite sign to r²SCAN+rVV10.", "zero_point_term_to_add_eV": {"r²SCAN+rVV10": -0.07}}], "rate_constants": {"about": "log₁₀ of rates in s⁻¹ over one saddle at one site, by harmonic transition-state theory. Each takes its method's energies, and r²SCAN+rVV10's quantum vibrations of the atoms that the zero-point terms cover, with those under 50 cm⁻¹ raised to that. The spread is that of the methods with dispersion. It isn't the whole error, since tunnelling, other paths, anharmonic motion and the other atoms' entropy are left out. None is given where a barrier is too low for the theory, or from a molecule that the method binds by under 3kT. They haven't been checked against measurements, and aren't rates of growth or etching.", "tables": [{"of": "From the gas over the saddle. It's for a free site and an ideal gas at 1 Torr, and holds while adsorbed molecules mostly desorb again. None is given where they would mostly fill the site. The products lie above this saddle, so the whole step can be far slower.", "rates": [{"celsius": 150, "log10_per_second": {"r²SCAN+rVV10": -7.6, "HSE06-D3(BJ)": -8.9, "rev-vdW-DF2": -10.1, "RPBE": -20.2, "ωB97M-V": -8.0}, "spread_in_decades": 2.5}, {"celsius": 250, "log10_per_second": {"r²SCAN+rVV10": -6.2, "HSE06-D3(BJ)": -7.3, "rev-vdW-DF2": -8.3, "RPBE": -16.4, "ωB97M-V": -6.6}, "spread_in_decades": 2.1}, {"celsius": 350, "log10_per_second": {"r²SCAN+rVV10": -5.3, "HSE06-D3(BJ)": -6.2, "rev-vdW-DF2": -7.0, "RPBE": -13.9, "ωB97M-V": -5.6}, "spread_in_decades": 1.7}]}, {"of": "From the adsorbed complex over the saddle. The molecule can desorb instead, so this doesn't rank gases by how readily they react. The products lie above this saddle, so the whole step can be far slower.", "rates": [{"celsius": 150, "log10_per_second": {"r²SCAN+rVV10": 0.0, "HSE06-D3(BJ)": -1.4, "rev-vdW-DF2": -1.4, "RPBE": null, "ωB97M-V": -0.5}, "spread_in_decades": 1.4}, {"celsius": 250, "log10_per_second": {"r²SCAN+rVV10": 1.9, "HSE06-D3(BJ)": 0.8, "rev-vdW-DF2": 0.8, "RPBE": null, "ωB97M-V": 1.5}, "spread_in_decades": 1.1}, {"celsius": 350, "log10_per_second": {"r²SCAN+rVV10": 3.3, "HSE06-D3(BJ)": 2.4, "rev-vdW-DF2": 2.3, "RPBE": null, "ωB97M-V": 2.9}, "spread_in_decades": 1.0}]}, {"of": "Backwards from the path's end over the saddle. The molecule can desorb instead, so this doesn't rank gases by how readily they react.", "rates": [{"celsius": 150, "log10_per_second": {"r²SCAN+rVV10": 7.9, "HSE06-D3(BJ)": 8.0, "rev-vdW-DF2": 8.3, "RPBE": null, "ωB97M-V": 7.6}, "spread_in_decades": 0.7}, {"celsius": 250, "log10_per_second": {"r²SCAN+rVV10": 8.6, "HSE06-D3(BJ)": 8.7, "rev-vdW-DF2": 8.9, "RPBE": null, "ωB97M-V": 8.4}, "spread_in_decades": 0.5}, {"celsius": 350, "log10_per_second": {"r²SCAN+rVV10": 9.1, "HSE06-D3(BJ)": 9.1, "rev-vdW-DF2": 9.3, "RPBE": null, "ωB97M-V": 8.9}, "spread_in_decades": 0.4}]}]}, "notes": ["The potential also found a route to the products apart with no saddle, whose top it puts at +0.4 eV, so the gas may be able to leave without crossing this one."], "states": {"about": "All of these are r²SCAN+rVV10's, unless a key names another method. An atom's number is its place in the cell, and a bonded neighbour is any atom within about 1.3 times the sum of the covalent radii, which at a saddle can be a mere contact. Energies count from the surface before the step, with any arriving gas far away. An imaginary wavenumber is from DFT's curvature along a direction that the optimiser's model gave, so its size is a lower limit. Stiff vibrations are the harmonic ones above 1300 cm⁻¹, of the atoms around the reacting bonds alone. A slab's gap and edges are those of the whole thin slab at its k-points, surface states and underside included, so they aren't the material's own. Where a molecule has no bound empty level, its LUMO is a state of its box. The dipole is the whole cell's, and is positive where its positive end is on top.", "in_order": [{"state": "the surface before the step", "is": "a minimum", "lengths_Å": {"F112–Zr17": 1.88}, "bonded_neighbours_Å": {"Zr17": "F112 1.88, F49 1.99, F70 2.06, F61 2.09, F73 2.10, F77 2.11", "F112": "Zr17 1.88"}, "bader_charges_e": {"Zr17": 2.89, "F112": -0.66}, "gap_eV": {"r²SCAN+rVV10": 5.53, "HSE06-D3(BJ)": 7.03}, "band_edges_from_the_vacuum_eV": {"r²SCAN+rVV10": {"highest_filled": -10.1, "lowest_empty": -4.57}, "HSE06-D3(BJ)": {"highest_filled": -11.23, "lowest_empty": -4.21}}, "dipole_e_Å": 0.5}, {"state": "the arriving gas", "is": "a molecule of BC₃H₉", "lengths_Å": {"B136–C145": 1.57}, "bonded_neighbours_Å": {"B136": "C145 1.57, C137 1.57, C141 1.57", "C145": "H146 1.09, H148 1.09, H147 1.10, B136 1.57"}, "bader_charges_e": {"B136": 2.08, "C145": -0.67}, "homo_lumo_gap_eV": {"r²SCAN+rVV10": 6.66, "HSE06-D3(BJ)": 7.56}}, {"state": "the adsorbed complex", "is": "a minimum off the path, within 0.02 eV (5%) of the lowest that was found with the gas whole, which may lie at another site", "energy_eV": -0.35, "lengths_Å": {"B136–C145": 1.58, "H148–Zr14": 2.77, "C145–Zr14": 3.48}, "bonded_neighbours_Å": {"Zr14": "F63 1.92, F107 2.04, F117 2.05, F86 2.12, F70 2.17, F100 2.18, F72 2.24", "B136": "C141 1.56, C137 1.56, C145 1.58", "C145": "H147 1.09, H148 1.10, H146 1.10, B136 1.58", "H148": "C145 1.10"}, "bader_charges_e": {"Zr14": 2.9, "B136": 2.08, "C145": -0.66, "H148": -0.05, "sum over the atoms from the gas": 0.04}, "gap_eV": {"r²SCAN+rVV10": 3.28, "HSE06-D3(BJ)": 4.35}, "dipole_e_Å": 0.66}, {"state": "the path's start", "is": "a minimum", "energy_eV": -0.25, "lengths_Å": {"C145–Zr17": 4.54, "B136–F112": 2.8, "B136–C145": 1.57, "F112–Zr17": 1.88}}, {"state": "the saddle", "is": "a saddle", "energy_eV": 0.52, "lengths_Å": {"C145–Zr17": 2.29, "B136–F112": 1.43, "B136–C145": 2.35, "F112–Zr17": 2.22}, "angles_deg": {"B136–C145–Zr17": 78, "F112–Zr17–C145": 74, "C145–B136–F112": 88, "Zr17–F112–B136": 104}, "imaginary_wavenumber_per_cm": 173, "bonded_neighbours_Å": {"Zr17": "F49 2.03, F73 2.10, F70 2.10, F77 2.13, F61 2.14, F112 2.22, C145 2.29", "F112": "B136 1.43, Zr17 2.22", "B136": "F112 1.43, C137 1.55, C141 1.56", "C145": "H147 1.09, H146 1.09, H148 1.10, Zr17 2.29"}, "bader_charges_e": {"Zr17": 2.77, "F112": -0.84, "B136": 2.15, "C145": -0.52}, "gap_eV": {"r²SCAN+rVV10": 3.44, "HSE06-D3(BJ)": 4.45}, "dipole_e_Å": 1.18}, {"state": "the path's end", "is": "a minimum", "energy_eV": 0.23, "lengths_Å": {"C145–Zr17": 2.19, "B136–F112": 1.39, "B136–C145": 3.97, "F112–Zr17": 2.35}, "bonded_neighbours_Å": {"Zr17": "F49 2.08, F70 2.09, F73 2.10, F77 2.14, F61 2.15, F112 2.35, C145 2.19", "F112": "B136 1.39, Zr17 2.35", "B136": "F112 1.39, C137 1.55, C141 1.55", "C145": "H146 1.09, H148 1.10, H147 1.10, Zr17 2.19"}, "bader_charges_e": {"Zr17": 2.73, "F112": -0.85, "B136": 2.21, "C145": -0.46}, "gap_eV": {"r²SCAN+rVV10": 3.06, "HSE06-D3(BJ)": 4.11}, "dipole_e_Å": 1.11}, {"state": "the surface after the step", "is": "a minimum", "lengths_Å": {"C145–Zr17": 2.18}, "stiff_vibrations_per_cm": [1391, 1411, 2972, 3068, 3106], "bonded_neighbours_Å": {"Zr17": "F49 1.98, F70 2.06, F73 2.10, F61 2.14, F77 2.16, C145 2.18", "C145": "H148 1.09, H146 1.09, H147 1.10, Zr17 2.18"}, "bader_charges_e": {"Zr17": 2.73, "C145": -0.53}, "gap_eV": {"r²SCAN+rVV10": 3.21, "HSE06-D3(BJ)": 4.28}, "band_edges_from_the_vacuum_eV": {"r²SCAN+rVV10": {"highest_filled": -7.52, "lowest_empty": -4.31}, "HSE06-D3(BJ)": {"highest_filled": -8.21, "lowest_empty": -3.94}}, "dipole_e_Å": 0.75}, {"state": "the leaving gas", "is": "a molecule of BC₂H₆F", "lengths_Å": {"B136–F112": 1.34}, "bonded_neighbours_Å": {"F112": "B136 1.34", "B136": "F112 1.34, C141 1.56, C137 1.56"}, "bader_charges_e": {"F112": -0.85, "B136": 2.21}, "homo_lumo_gap_eV": {"r²SCAN+rVV10": 6.97, "HSE06-D3(BJ)": 7.8}}]}, "structures": {"about": "Positions in Å of the reacting groups and the atoms that hold them, with the vacuum along +z. The minima and saddles are r²SCAN+rVV10's. The slab is periodic in its plane, so two bonded atoms may be printed a cell apart.", "the path's start": "Zr17 1.14 2.69 14.74; F49 -0.50 1.58 14.67; F61 -0.09 4.36 14.43; F70 2.49 1.14 14.52; F73 2.74 4.02 14.40; F77 0.91 2.79 12.64; F112 1.23 2.96 16.60; B136 0.34 1.06 18.46; C137 1.53 1.42 19.41; H138 1.74 2.49 19.37; H139 1.23 1.23 20.45; H140 2.46 0.88 19.23; C141 0.48 -0.11 17.42; H142 -0.33 -0.21 16.70; H143 1.43 -0.09 16.88; H144 0.52 -1.04 17.99; C145 -1.04 1.79 18.61; H146 -1.40 2.17 17.65; H147 -1.80 1.05 18.91; H148 -1.06 2.60 19.34", "the saddle": "Zr17 1.13 2.69 14.82; F49 -0.49 1.47 14.60; F61 -0.06 4.39 14.33; F70 2.36 1.04 14.37; F73 2.65 4.06 14.39; F77 0.84 2.74 12.71; F112 2.64 2.44 16.42; B136 1.89 1.98 17.54; C137 2.24 2.73 18.86; H138 2.37 3.80 18.72; H139 1.52 2.56 19.65; H140 3.20 2.34 19.22; C141 1.35 0.53 17.40; H142 0.97 0.24 16.41; H143 2.18 -0.16 17.60; H144 0.57 0.31 18.13; C145 0.09 3.28 16.77; H146 -0.93 3.26 16.35; H147 -0.03 2.82 17.75; H148 0.38 4.32 16.94", "the path's end": "Zr17 1.15 2.68 14.79; F49 -0.53 1.47 14.55; F61 -0.08 4.39 14.36; F70 2.32 0.99 14.42; F73 2.65 4.08 14.36; F77 0.81 2.76 12.68; F112 2.88 2.53 16.38; B136 4.05 1.93 16.84; C137 5.21 2.92 17.13; H138 5.44 3.51 16.23; H139 4.89 3.65 17.88; H140 6.12 2.44 17.47; C141 3.97 0.42 17.17; H142 3.12 -0.10 16.74; H143 4.90 -0.10 16.91; H144 3.89 0.32 18.26; C145 0.23 3.01 16.75; H146 -0.84 3.19 16.68; H147 0.40 2.12 17.37; H148 0.71 3.87 17.25"}, "run_times": ["search for a molecule's low forms with the learned potential OrbMol-v2, 2 runs (10 to 13 atoms): 18 to 21 s each on 8 vCPUs (AMD EPYC).", "search for the step's paths with the learned potential PET-MAD and D3(BJ) (148 atoms): 7,395 s on 16 vCPUs (AMD EPYC).", "r²SCAN+rVV10 relaxation, with the learned potential PET-MAD choosing the steps, 17 runs (135 to 148 atoms): 48 to 605 s each on 16 vCPUs (AMD EPYC, AMD EPYC 9755, Intel Xeon, Intel Xeon 6975P-C).", "r²SCAN+rVV10 single point, with a search for lower electronic states, 23 runs (135 to 148 atoms): 111 to 542 s each on 16 vCPUs (AMD EPYC, AMD EPYC 9755, Intel Xeon).", "r²SCAN+rVV10 relaxation of a molecule in the DFT code, with the learned potential PET-MAD choosing the steps, 3 runs (10 to 13 atoms): 45 to 85 s each on 8 vCPUs (AMD EPYC, Intel Xeon).", "r²SCAN+rVV10 single point of a molecule in the DFT code, with a search for lower electronic states, 5 runs (10 to 13 atoms): 42 to 61 s each on 8 vCPUs (AMD EPYC, Intel Xeon).", "r²SCAN+rVV10 search for saddles and their ends in the DFT code, with the learned potential PET-MAD choosing the steps, 2 runs (148 atoms): 1,527 to 2,107 s each on 16 vCPUs (AMD EPYC, Intel Xeon 6975P-C).", "rev-vdW-DF2 single point of a molecule in the DFT code, with a search for lower electronic states, 4 runs (10 to 13 atoms): 19 to 44 s each on 8 vCPUs (AMD EPYC).", "RPBE single point of a molecule in the DFT code, with a search for lower electronic states, 4 runs (10 to 13 atoms): 9 to 26 s each on 8 vCPUs (AMD EPYC).", "HSE06-D3(BJ) single point of a molecule in the DFT code, with a search for lower electronic states, 4 runs (10 to 13 atoms): 22 to 54 s each on 8 vCPUs (AMD EPYC).", "ωB97M-V single point of a molecule in the DFT code, with a search for lower electronic states, 2 runs (10 to 13 atoms): 58 to 81 s each on 8 vCPUs (AMD EPYC).", "rev-vdW-DF2 single point, with a search for lower electronic states, 3 runs (135 to 138 atoms): 48 to 102 s each on 16 vCPUs (AMD EPYC, Intel Xeon).", "RPBE single point, with a search for lower electronic states, 3 runs (135 to 138 atoms): 36 to 59 s each on 16 vCPUs (AMD EPYC).", "HSE06-D3(BJ) single point, with a search for lower electronic states, 2 runs (135 to 138 atoms): 593 to 883 s each on 16 vCPUs (AMD EPYC, Intel Xeon).", "ωB97M-V single point, with a search for lower electronic states (135 atoms): 2,100 s on 16 vCPUs (AMD EPYC).", "rev-vdW-DF2 single points on 4 structures in the DFT code, with a search for lower electronic states, 2 runs (148 atoms): 316 to 453 s each on 16 vCPUs (AMD EPYC, Intel Xeon 6975P-C).", "RPBE single points on 4 structures in the DFT code, with a search for lower electronic states, 2 runs (148 atoms): 249 to 354 s each on 16 vCPUs (AMD EPYC, Intel Xeon 6975P-C).", "HSE06-D3(BJ) single points on 4 structures in the DFT code, with a search for lower electronic states, 2 runs (148 atoms): 100 to 113 s each on one H100.", "ωB97M-V single points on 4 structures in the DFT code, with a search for lower electronic states, 2 runs (148 atoms): 266 to 270 s each on one H100.", "r²SCAN+rVV10 force constants by finite differences in the DFT code, 9 runs (135 to 148 atoms): 910 to 7,534 s each on 16 vCPUs (AMD EPYC, Intel Xeon, Intel Xeon 6975P-C, Intel Xeon Platinum 8259CL, Intel Xeon Platinum 8488C).", "r²SCAN+rVV10 force constants by finite differences in the DFT code, 2 runs (10 to 13 atoms): 194 to 238 s each on 8 vCPUs (AMD EPYC).", "search for bound states with the learned potential PET-MAD and D3(BJ), 2 runs (148 atoms): 526 to 632 s each on 16 vCPUs (AMD EPYC, AMD EPYC 9755).", "HSE06-D3(BJ) single point, with a search for lower electronic states (135 atoms): 21 s on one H200.", "ωB97M-V single point, with a search for lower electronic states (135 atoms): 58 s on one H100.", "search for low forms with the learned potential PET-MAD and D3(BJ) (138 atoms): 1,819 s on 16 vCPUs (AMD EPYC).", "a run of the DFT code that needed more memory (138 atoms): 960 s on 16 vCPUs (AMD EPYC).", "ωB97M-V single point, with a search for lower electronic states (138 atoms): 2,432 s on 32 vCPUs (AMD EPYC 9755).", "r²SCAN+rVV10 relaxation of a molecule in the DFT code, with the learned potential OrbMol-v2 choosing the steps, 2 runs (10 to 13 atoms): 19 to 30 s each on 16 vCPUs (AMD EPYC).", "a run of the DFT code that needed more memory, 2 runs (10 to 13 atoms): 47 to 98 s each on 8 vCPUs (AMD EPYC).", "ωB97M-V single point of a molecule in the DFT code, with a search for lower electronic states, 2 runs (10 to 13 atoms): 16 to 26 s each on one H200."]}